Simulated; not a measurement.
{"material": "amorphous SiO₂/largely crystalline HfO₂ with an oxide layer of Ca, at 3.6×10¹⁴ cations/cm²", "family": "thinner and thicker dipole layers between amorphous silica and largely crystalline hafnia", "design": {"dopant": "Ca", "codopant": null, "share": 50, "cations": 4}, "added_cations_1e14_per_cm2": {"Ca": 3.63}, "method": "Learned potentials made this structure. NEP89 quenched the two films, and PET-MAD relaxed them, and then, with every mass set to 25 u, melted the middle of the stack at 5000 K, held it at 3200 K for 4.5 ps, cooled it to 1400 K in 9 ps and then to 100 K, and relaxed it. r²SCAN at 500 eV (PAW, Γ point, dipole correction) then relaxed it for up to 12 steps, towards 0.12 eV/Å. Atoms tagged 0 stayed where the potentials put them, and those tagged 2 moved as one body. The undoped stacks' and crystalline oxides' values were calculated beforehand in the DFT code, with the same PAW files. A threshold shift is the vacuum step of a blank, which is the same stack with a layer of HfO₂, less this stack's. The blank's layer has as many cations as this one. What HSE06 adds to the blank is taken from a blank with eight. No cell was tested for whether bonds still join the silica to the hafnia.", "check_against_measurements": "At this dose the method failed its check. With La, Al and Y, mean shifts from the blank were 0.165 V off, where predicting no shift gives 0.166, though the three came out in the measured order. From the stack with no layer, which wasn't the check's zero, they were 0.05 V off. The measured values were interpolated or scaled from other doses, and the other elements and quantities are unchecked at this one. No measured shift was compared for Ca.", "limits": "There is no silicon channel, gate metal or fixed charge, and the layer was put at the interface by hand. The potentials have no explicit long-range electrostatics. PET-MAD's energies favour large dipoles more than r²SCAN's do, so it probably exaggerates differences between layers. The slab's free faces can set its gap. The melt's height is fixed by an assumed volume for each oxide, which the added thickness mostly repeats.", "note": "This is one small glass. Its step scatters from glass to glass by 0.6 to 1.2 V, depending on the layer, so only the mean of many is a prediction. A state's shares are as the DFT code divides it among the atoms, and another division would give other shares.", "zero_of_the_shifts": "The blank only adds HfO₂ to HfO₂, which should shift nothing, yet its vacuum step lies 0.21 ± 0.05 V from that of the stack with no layer, for an unknown cause. So the zero of these shifts is unsure by about that much, and those from the blank were mostly more negative than the measured ones.", "threshold_shift_of_all_cells_V": {"mean": -0.455, "standard_error": 0.08, "cells": 128, "mean_from_the_stack_with_no_layer": -0.241}, "r2SCAN": {"vacuum_step_hafnia_less_silica_eV": -1.629, "slab_gap_eV": 3.839, "highest_filled_state_shares": {"O": 0.94, "Si": 0.04, "Hf": 0.0, "Ca": 0.02}, "lowest_empty_state_shares": {"O": 0.43, "Si": 0.0, "Hf": 0.57, "Ca": 0.0}, "threshold_shift_V": -0.209, "largest_force_left_eV_per_angstrom": 0.093, "dopants": {"Ca": {"effective_coordination_number": 4.64, "oxygen_bond_angstrom": 2.32, "share_of_its_oxygens_on_Si": 0.4, "share_of_its_oxygens_on_Hf": 0.75}}, "Si_O_Si_bridges": 44, "oxygens_on_one_Si": 8, "O_O_bonds": 0}, "structure_from_the_learned_potentials": {"cell_angstrom": [10.5, 10.5, 28.0], "elements": "O Si Si O O Si Si O O Si O O O O O O Si Si O O O O O Si O O O O O Si O O Si Si Si O O O O O Si O Si O O Si O Si O O O O O O Si Si Si O Si O Si O O O O O Si Si Si O O O O O O O Hf O O Hf Hf O Hf O Hf O O Hf O O O Hf O O Hf O Hf O O Hf O O O O Hf O O O Hf Hf O O O Hf O Hf O Hf O O O Hf O Hf O Hf O O O Hf O O Hf O O Hf O Hf O O O Hf O O O Ca Ca Ca Ca O O O", "tags": "01110110100100100000110011110000010110001101001101000110001101001101100012212112121121211212222111121122221221122221211121122112121112212211212211111111", "positions_angstrom": [[3.617, 1.126, 7.538], [10.491, 3.017, 10.996], [7.281, 0.528, 11.854], [7.836, 0.776, 10.352], [2.63, 7.328, 5.711], [6.887, 5.829, 11.788], [2.78, 2.297, 11.499], [6.095, 4.151, 5.948], [7.6, 9.006, 15.084], [1.507, 3.139, 6.334], [9.418, 0.23, 6.165], [1.996, 8.279, 10.145], [2.141, 4.634, 6.095], [0.182, 6.115, 6.157], [6.178, 2.989, 10.296], [10.441, 2.784, 6.002], [6.279, 2.517, 6.139], [1.749, 6.162, 6.487], [7.219, 9.412, 7.017], [8.988, 1.961, 8.088], [4.089, 3.201, 11.968], [6.504, 4.353, 12.479], [2.459, 2.173, 5.437], [8.832, 9.543, 7.118], [8.398, 5.8, 11.273], [4.698, 8.108, 11.407], [5.925, 6.061, 10.539], [1.825, 7.484, 12.642], [9.32, 8.074, 6.722], [2.61, 7.685, 8.807], [4.846, 8.746, 6.478], [6.202, 2.205, 7.738], [6.778, 5.261, 6.939], [1.392, 7.77, 14.158], [9.443, 6.507, 7.093], [10.318, 1.499, 10.29], [9.834, 2.929, 12.434], [1.699, 2.822, 7.929], [9.465, 6.393, 8.725], [7.808, 2.2, 5.687], [0.937, 7.887, 11.329], [3.857, 6.239, 18.541], [3.26, 8.761, 6.255], [0.345, 6.429, 10.898], [5.09, 1.649, 5.422], [9.194, 1.832, 6.463], [3.056, 1.595, 10.04], [5.708, 8.401, 12.653], [9.324, 9.931, 8.616], [9.875, 4.12, 9.983], [3.969, 6.852, 9.121], [2.619, 8.9, 7.732], [6.53, 4.688, 8.439], [2.441, 1.224, 12.629], [5.673, 3.068, 11.804], [3.077, 2.262, 8.565], [6.088, 8.315, 7.384], [6.265, 6.781, 6.894], [9.634, 5.705, 10.177], [1.578, 3.323, 11.165], [3.602, 1.123, 5.907], [8.16, 5.392, 15.279], [8.343, 5.433, 6.594], [1.749, 6.509, 8.095], [6.158, 1.638, 12.391], [10.423, 9.048, 11.636], [5.746, 3.326, 8.816], [9.124, 0.898, 9.337], [5.158, 7.386, 10.034], [5.972, 8.356, 9.017], [3.092, 10.142, 5.404], [4.138, 3.494, 8.665], [7.393, 2.421, 15.367], [0.328, 7.888, 20.572], [0.376, 9.639, 22.527], [6.038, 3.941, 17.202], [1.742, 9.638, 21.052], [5.735, 0.441, 15.679], [4.968, 8.827, 14.007], [6.991, 2.631, 21.07], [9.1, 0.978, 18.69], [5.58, 0.886, 20.582], [10.251, 8.02, 18.576], [6.527, 7.019, 16.603], [9.583, 4.382, 22.162], [1.687, 9.387, 14.42], [8.435, 9.635, 22.592], [8.598, 7.292, 15.415], [9.096, 6.984, 17.33], [8.102, 4.381, 20.784], [1.865, 2.789, 18.956], [6.991, 6.132, 21.07], [3.178, 9.636, 22.586], [8.437, 6.135, 22.592], [1.742, 2.637, 21.049], [9.118, 9.558, 19.007], [2.472, 6.81, 17.093], [6.649, 7.034, 12.873], [4.43, 1.787, 18.03], [6.994, 9.633, 21.066], [4.058, 8.085, 16.82], [9.988, 0.522, 14.994], [5.621, 2.631, 22.543], [5.575, 4.381, 20.584], [1.741, 6.138, 21.052], [2.857, 7.888, 20.768], [1.948, 9.73, 18.996], [8.105, 7.883, 20.779], [9.581, 7.884, 22.162], [5.449, 7.434, 18.45], [6.916, 6.111, 18.982], [5.577, 7.877, 20.583], [8.436, 2.631, 22.596], [9.583, 0.884, 22.161], [5.622, 6.13, 22.543], [2.587, 0.979, 18.295], [0.326, 4.386, 20.571], [6.306, 1.924, 17.198], [6.621, 9.578, 12.02], [8.057, 0.612, 17.081], [0.378, 2.637, 22.528], [0.859, 10.218, 16.127], [7.419, 2.28, 18.9], [4.324, 4.385, 22.164], [5.62, 9.634, 22.533], [0.664, 4.37, 18.339], [10.278, 7.569, 14.465], [2.859, 0.885, 20.766], [0.916, 8.371, 17.01], [4.324, 7.884, 22.164], [1.067, 6.316, 18.834], [2.228, 6.823, 15.136], [7.6, 5.155, 17.294], [2.855, 4.39, 20.768], [0.377, 6.135, 22.529], [7.989, 0.559, 15.017], [0.33, 0.891, 20.57], [4.326, 0.884, 22.163], [2.061, 4.786, 17.04], [9.329, 4.162, 17.729], [8.108, 0.884, 20.776], [5.724, 8.949, 16.042], [3.179, 2.636, 22.579], [3.178, 6.138, 22.583], [0.356, 1.032, 17.676], [3.634, 0.239, 14.233], [8.384, 3.686, 13.861], [4.159, 4.048, 18.59], [0.189, 0.416, 12.689], [6.024, 9.292, 18.05], [8.382, 0.659, 13.005], [2.598, 0.61, 16.312]]}, "structure_after_r2SCAN": {"cell_angstrom": [10.5, 10.5, 28.0], "elements": "O Si Si O O Si Si O O Si O O O O O O Si Si O O O O O Si O O O O O Si O O Si Si Si O O O O O Si O Si O O Si O Si O O O O O O Si Si Si O Si O Si O O O O O Si Si Si O O O O O O O Hf O O Hf Hf O Hf O Hf O O Hf O O O Hf O O Hf O Hf O O Hf O O O O Hf O O O Hf Hf O O O Hf O Hf O Hf O O O Hf O Hf O Hf O O O Hf O O Hf O O Hf O Hf O O O Hf O O O Ca Ca Ca Ca O O O", "tags": "01110110100100100000110011110000010110001101001101000110001101001101100012212112121121211212222111121122221221122221211121122112121112212211212211111111", "positions_angstrom": [[3.617, 1.126, 7.538], [10.616, 2.991, 10.951], [7.483, 0.504, 11.918], [7.988, 0.819, 10.419], [2.63, 7.328, 5.711], [6.963, 5.772, 11.728], [2.918, 2.246, 11.513], [6.095, 4.151, 5.948], [8.1, 8.879, 15.143], [1.507, 3.139, 6.334], [9.418, 0.23, 6.165], [2.024, 8.27, 10.162], [2.141, 4.634, 6.095], [0.182, 6.115, 6.157], [6.235, 2.936, 10.272], [10.441, 2.784, 6.002], [6.279, 2.517, 6.139], [1.749, 6.162, 6.487], [7.219, 9.412, 7.017], [8.988, 1.961, 8.088], [4.226, 3.145, 11.976], [6.615, 4.307, 12.455], [2.459, 2.173, 5.437], [8.832, 9.543, 7.118], [8.458, 5.697, 11.194], [4.838, 8.122, 11.445], [5.949, 6.04, 10.527], [2.054, 7.315, 12.629], [9.32, 8.074, 6.722], [2.61, 7.685, 8.807], [4.846, 8.746, 6.478], [6.202, 2.205, 7.738], [6.778, 5.261, 6.939], [1.884, 7.65, 14.193], [9.443, 6.507, 7.093], [10.463, 1.488, 10.209], [9.901, 2.885, 12.359], [1.699, 2.822, 7.929], [9.465, 6.393, 8.725], [7.808, 2.2, 5.687], [1.075, 7.809, 11.411], [4.466, 6.086, 18.571], [3.26, 8.761, 6.255], [0.394, 6.41, 10.929], [5.09, 1.649, 5.422], [9.194, 1.832, 6.463], [3.12, 1.57, 10.032], [5.933, 8.364, 12.636], [9.324, 9.931, 8.616], [10.064, 4.117, 9.928], [3.969, 6.852, 9.121], [2.619, 8.9, 7.732], [6.53, 4.688, 8.439], [2.663, 1.152, 12.644], [5.806, 3.012, 11.799], [3.077, 2.262, 8.565], [6.088, 8.315, 7.384], [6.265, 6.781, 6.894], [9.722, 5.68, 10.15], [1.694, 3.264, 11.234], [3.602, 1.123, 5.907], [8.724, 5.286, 15.385], [8.343, 5.433, 6.594], [1.749, 6.509, 8.095], [6.333, 1.609, 12.434], [10.611, 8.975, 11.832], [5.746, 3.326, 8.816], [9.202, 0.908, 9.327], [5.175, 7.375, 10.04], [5.972, 8.356, 9.017], [3.092, 10.142, 5.404], [4.138, 3.494, 8.665], [7.93, 2.302, 15.484], [1.014, 7.731, 20.645], [1.063, 9.482, 22.6], [6.663, 3.791, 17.342], [2.428, 9.481, 21.125], [6.297, 0.33, 15.746], [5.334, 8.814, 14.052], [7.677, 2.474, 21.144], [9.716, 0.814, 18.74], [6.266, 0.729, 20.655], [10.931, 7.894, 18.655], [7.124, 6.909, 16.686], [10.269, 4.225, 22.236], [2.281, 9.245, 14.426], [9.121, 9.478, 22.665], [9.116, 7.194, 15.575], [9.707, 6.879, 17.456], [8.789, 4.224, 20.857], [2.49, 2.621, 19.018], [7.677, 5.975, 21.143], [3.864, 9.479, 22.66], [9.123, 5.978, 22.665], [2.428, 2.48, 21.122], [9.755, 9.403, 19.094], [3.057, 6.64, 17.089], [6.806, 6.97, 12.821], [5.004, 1.633, 18.087], [7.68, 9.476, 21.139], [4.622, 7.895, 16.838], [10.489, 0.357, 14.976], [6.307, 2.474, 22.616], [6.262, 4.224, 20.657], [2.427, 5.981, 21.125], [3.543, 7.731, 20.841], [2.586, 9.558, 19.068], [8.792, 7.726, 20.852], [10.267, 7.727, 22.235], [6.056, 7.294, 18.495], [7.548, 5.982, 19.052], [6.263, 7.72, 20.656], [9.122, 2.474, 22.669], [10.269, 0.727, 22.234], [6.308, 5.972, 22.616], [3.156, 0.804, 18.306], [1.012, 4.229, 20.644], [6.895, 1.766, 17.305], [6.846, 9.537, 11.999], [8.642, 0.45, 17.156], [1.064, 2.48, 22.601], [1.404, 10.06, 16.084], [8.062, 2.127, 18.988], [5.01, 4.228, 22.237], [6.307, 9.476, 22.606], [1.305, 4.215, 18.403], [10.799, 7.553, 14.659], [3.546, 0.728, 20.839], [1.546, 8.258, 17.059], [5.011, 7.727, 22.237], [1.704, 6.166, 18.876], [2.763, 6.68, 15.122], [8.227, 4.994, 17.398], [3.542, 4.233, 20.841], [1.063, 5.978, 22.602], [8.49, 0.43, 15.085], [1.017, 0.734, 20.643], [5.012, 0.727, 22.236], [2.661, 4.619, 17.068], [9.962, 4.02, 17.825], [8.794, 0.726, 20.849], [6.22, 8.836, 16.061], [3.865, 2.479, 22.652], [3.865, 5.981, 22.657], [0.958, 0.837, 17.7], [4.088, 0.261, 14.203], [8.554, 3.651, 13.87], [4.786, 3.902, 18.674], [0.432, 0.414, 12.664], [6.52, 9.176, 18.067], [8.597, 0.611, 13.062], [3.144, 0.463, 16.316]]}, "run_times": ["melt and quench of 2 cells with the learned potential PET-MAD, 64 runs (152 atoms): 1,801 to 5,402 s each on 4 vCPUs (AMD EPYC, Intel Xeon).", "r²SCAN relaxation, 128 runs (152 atoms): 85 to 883 s each on 16 vCPUs (AMD EPYC, Intel Xeon).", "HSE06 single point, 4 runs (152 atoms): 352 to 643 s each on 16 vCPUs (AMD EPYC, Intel Xeon)."]}